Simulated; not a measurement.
{"conductor": "Zr (hcp)", "boundary": "(21-34) twin boundary", "disorientation_deg": 81, "series": ["The resistance of grain boundaries in Zr (hcp): twins by 180° about the boundary's normal", "The resistance of the (21-34) twin boundary in hcp conductors"], "method": "Landauer transmission at zero bias between two semi-infinite perfect crystals, from plane-wave PAW DFT in our DFT code, in r²SCAN, PBEsol and LAK (the meta-GGA of Lebeda, Aschebrock and Kümmel), all on one structure. The junction's potential comes from a slab of 136 atoms, with about 15 Å or more of each crystal, k-points that span 38 Å or more, a Gaussian smearing of 0.1 eV and no search for lower electronic states. Each crystal's potential comes from a bulk run of its own. The plane waves fade out smoothly around 300 eV in r²SCAN, 300 eV in PBEsol and 570 eV in LAK. The conductance per area, G, is averaged over the electrons' energies at 300 K, with the atoms at rest, and is summed over 551 inequivalent k-points in r²SCAN, which the program refined. With G₁ and G₂ the perfect crystals' ballistic conductances, the specific resistance is 1/G − (1/G₁ + 1/G₂)/2, a formula that takes the arriving electrons' directions to be randomised. 1 fΩ m² is 10⁻¹⁵ Ω m². In r²SCAN, PBEsol and LAK we left out the program's second self-consistent run, at 300 K and on refined k-points.", "structure_found_by": "The clean boundary is flat, ordered and at 0 K. 806 trials on interatomic potentials, ranked by the learned potential PET-MAD, proposed its forms. r²SCAN relaxed the best in a periodic bicrystal, whose boundaries are about 13 Å apart, and this is the lowest that ended soundly, or the simplest that ties with it. It was then set between two perfect crystals at r²SCAN's lattice, which were held at the offset of that bicrystal's grains, and r²SCAN relaxed the 25 Å between them again, in a slab with about 7 Å or more of each.", "tests": "On 15 ordered grain boundaries in 11 conductors, 25 Å of each crystal in the slab changed the resistance by at most 0.5%. Relaxing a region about 10 Å thicker around each of those boundaries changed its resistance by at most 2%. As a second code, SIESTA with TBtrans repeated 200 of our smaller ordered boundaries in PBEsol, on the same structures and by the same formula. Of those, 95 had a guest, and 183 were drawn at random. It gave no result on 2 more. Our DFT code's whole resistance differed from SIESTA's by a median 1.3%, and by at most 20%.", "lab_check": "This method missed its lab check. As a share of what measured polycrystals show for each boundary crossed, which is itself uncertain by up to twofold, the median resistance of clean coincidence boundaries was about 90% in Al, 20% in Cu and 20% in Ni. Against less certain measurements it was about 50% in Au and 80% in Mo. Aluminium's coherent twin resisted 9 times as much as in its one measurement, in each of two programs. Earlier studies by this method missed too, as real boundaries in bulk metals resisted more than the calculated ones.", "doubts": ["Some of these results are doubtful; see the notes after them."], "results": {"r²SCAN": {"specific_resistance_fOhm_m2": 2.56, "conductance_per_fOhm_m2": 0.2252, "perfect_crystal's_ballistic_conductance_per_fOhm_m2": 0.53, "percent_of_channels_reflected": 57.5, "program's_estimate_of_the_k_sum's_error_in_the_conductance_percent": 0.7}, "PBEsol": {"specific_resistance_fOhm_m2": 2.64, "conductance_per_fOhm_m2": 0.2271, "perfect_crystal's_ballistic_conductance_per_fOhm_m2": 0.567, "percent_of_channels_reflected": 59.9, "program's_estimate_of_the_k_sum's_error_in_the_conductance_percent": 0.7}, "LAK": {"specific_resistance_fOhm_m2": 2.51, "conductance_per_fOhm_m2": 0.2232, "perfect_crystal's_ballistic_conductance_per_fOhm_m2": 0.508, "percent_of_channels_reflected": 56.0, "program's_estimate_of_the_k_sum's_error_in_the_conductance_percent": 0.7}}, "range_across_methods_as_percent_of_their_mean": 5.0, "resistivity_that_one_such_boundary_across_a_line_every_10_nm_would_add_uOhm_cm": {"r²SCAN": 25.6, "PBEsol": 26.4, "LAK": 25.1}, "copper_calculated_likewise": {"boundary": "Σ5 (210)[001] symmetric tilt boundary", "specific_resistance_fOhm_m2": {"r²SCAN": 0.142, "PBEsol": 0.14, "LAK": 0.146}, "this_boundary's_over_that": {"r²SCAN": 18, "PBEsol": 19, "LAK": 17}}, "the_boundary": {"about": "In r²SCAN, for the clean boundary in the periodic bicrystal. A bond joins atoms within 3.9 Å. An atom is disturbed if its neighbours lie, as a root mean square, over a tenth of the shortest bond from their places in either grain. The grains are distorted even in their middles, so the bicrystal's two boundaries interact. ", "lattice_constants_A": [3.245, 3.245, 5.154], "energy_J_m2": 0.66, "excess_volume_A3_per_A2": 0.06, "repeat's_area_A2": 57.3, "the_boundary's_plane_is": "no mirror or glide plane", "disturbed_atoms_per_nm2": 31.4, "net_bonds_missing_per_nm2": -1.7, "shortest_distances_A": {"bicrystal": {"Zr–Zr": 2.88}, "bulk": {"Zr–Zr": 3.19}}}, "its_electrons": {"method": "r²SCAN", "percent_reflected_at_0.15_eV_below_the_Fermi_level_at_it_and_0.15_eV_above": [59, 57, 62]}, "structure": {"repeat_in_the_plane_A": [[7.626, 0.0, 0.0], [-3.4833, 7.5201, 0.0]], "lower_crystal": {"fills_the_heights_below_A": 0.283, "vectors_A": [[-7.626, 0.0, 0.0], [3.4833, -7.5201, 0.0], [2.0713, 2.3598, 0.8196]], "atoms_A": [["Zr", 3.0, 4.886, 6.703], ["Zr", 4.051, 2.207, 5.337]]}, "atoms_between_A": [["Zr", -0.092, 3.099, 0.424], ["Zr", 4.404, 3.406, 0.955], ["Zr", 1.973, 5.456, 1.239], ["Zr", -1.149, 5.778, 1.78], ["Zr", -0.094, 0.296, 2.042], ["Zr", 4.406, 0.616, 2.608], ["Zr", 1.972, 2.644, 2.89], ["Zr", -1.143, 2.974, 3.416], ["Zr", 4.053, 5.007, 3.683], ["Zr", 0.917, 5.32, 4.254], ["Zr", -1.512, 7.369, 4.531], ["Zr", 6.488, 0.178, 5.032], ["Zr", 4.052, 2.226, 5.331], ["Zr", 0.907, 2.512, 5.911], ["Zr", -1.527, 4.559, 6.165], ["Zr", 3.007, 4.935, 6.68], ["Zr", 0.576, 6.949, 6.941], ["Zr", -2.613, 7.212, 7.548], ["Zr", 6.06, 1.707, 7.828], ["Zr", 3.019, 2.114, 8.328], ["Zr", 0.594, 4.176, 8.534], ["Zr", 4.982, 4.386, 9.143], ["Zr", 2.516, 6.459, 9.618], ["Zr", -0.497, 6.865, 9.849], ["Zr", 0.537, 1.408, 10.085], ["Zr", 5.066, 1.719, 10.95], ["Zr", 2.514, 3.5, 11.27], ["Zr", -0.457, 4.181, 11.402], ["Zr", 4.778, 6.055, 11.669], ["Zr", 2.936, 0.204, 12.826], ["Zr", -0.21, 1.343, 12.855], ["Zr", 2.122, 6.115, 13.006], ["Zr", 4.529, 3.847, 13.554], ["Zr", -0.293, 4.505, 14.29], ["Zr", 2.087, 2.483, 14.419], ["Zr", 5.314, 1.317, 14.967], ["Zr", -3.093, 7.069, 15.062], ["Zr", -0.259, 7.052, 15.948], ["Zr", 2.159, 5.049, 16.107], ["Zr", 5.242, 4.451, 16.624], ["Zr", 0.122, 2.503, 16.746], ["Zr", 3.212, 2.277, 17.435], ["Zr", 5.654, 0.181, 17.783], ["Zr", -2.371, 7.336, 18.231], ["Zr", 0.084, 5.275, 18.517], ["Zr", 3.217, 4.996, 19.09], ["Zr", 5.671, 2.956, 19.346], ["Zr", 1.128, 2.606, 19.846], ["Zr", 3.567, 0.591, 20.124], ["Zr", 6.696, 0.275, 20.735], ["Zr", -1.966, 5.768, 20.979], ["Zr", 1.137, 5.425, 21.511], ["Zr", 3.576, 3.386, 21.793], ["Zr", -0.927, 3.083, 22.343], ["Zr", 1.51, 1.045, 22.612], ["Zr", 4.618, 0.71, 23.155], ["Zr", 3.575, 6.196, 23.435], ["Zr", -0.93, 5.881, 23.984], ["Zr", 1.5, 3.843, 24.258], ["Zr", 4.624, 3.519, 24.802], ["Zr", -0.57, 1.473, 25.076], ["Zr", 2.554, 1.162, 25.611]], "upper_crystal": {"fills_the_heights_above_A": 25.754, "vectors_A": [[7.626, 0.0, 0.0], [-3.4833, 7.5201, 0.0], [-2.0713, -2.3598, 0.8196]], "atoms_A": [["Zr", 1.142, 2.634, 19.88], ["Zr", 0.091, 5.313, 18.514]]}}, "notes_on_the_results": {"doubts": ["The bicrystal in which it was searched was distorted even in its grains' middles, so thicker grains may have another form."]}, "run_times": ["r²SCAN relaxation between two leads, in our DFT code (96 atoms): 20 s on one H100.", "r²SCAN transmission in our DFT code (136 atoms): 126 s on one H100.", "PBEsol transmission in our DFT code (136 atoms): 138 s on one H100.", "LAK transmission in our DFT code (136 atoms): 225 s on one H100."]}